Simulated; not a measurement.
{"formula": "Ba2SiS", "space_group": "Cmcm", "property": "orbital make-up of the electronic states", "method": {"name": "r²SCAN+rVV10, with Löwdin's projections of the states", "program": "our DFT code", "known_error": "In our tests on 61 crystals, our DFT code and VASP agreed within 0.05 eV on a centre and 1 point on a share nine times in ten, but another choice of orbitals often changes a share by 10 to 60% of itself, and typically moves a centre by 0.1 eV, or by 0.3 for an early metal's d and 0.7 for a metal's p."}, "notes": ["Our DFT code projects the states on free atoms' orbitals, made orthogonal by Löwdin's method, and our own script averages over energy, so counts and shares are approximate.", "A shell's centre is the mean energy of the middle 80% of its filled states, over all its element's atoms, and its marks are the means around their 10% and 90% points. Its count includes its share of the bonds, so a formally empty shell has one too.", "Energies are from the Fermi level, and states are counted down to −17 eV. A shell may have gaps between its marks, so its centre is a mean and needn't be a level. Weight in a distant band can pull a mark far out, and the centre too.", "Densities of states are of both spins, and are converged to about 5%, except beside narrow peaks and in dips. Those at the Fermi level are averaged over about 0.1 eV, so beside a steep edge they take in its tail.", "The rest of the states lies in shells that aren't named, such as most elements' outer s, or in no orbital, as between the atoms. Most metals' empty p shells aren't projected on, so their neighbours' counts and shares take in part of that weight.", "The empty d shell of Ba is projected on for the shares, and not for the counts.", "The d shell of Ba is wide enough to take in part of the neighbours' states, so its weight at the Fermi level can be too high.", "These states are calculated without spin–orbit coupling, which would split Ba 5p."], "values": {"filled_shells": {"Ba 5p": {"electrons_per_atom": 6.0, "centre_eV": -14.17, "lower_mark_eV": -15.0, "upper_mark_eV": -13.2}, "Si 3p": {"electrons_per_atom": 3.6, "centre_eV": -2.17, "lower_mark_eV": null, "upper_mark_eV": -0.7}, "S 3p": {"electrons_per_atom": 5.5, "centre_eV": -3.71, "lower_mark_eV": -4.3, "upper_mark_eV": -3.2}}, "states_at_the_fermi_level_per_eV_per_atom": 0.21, "mean_states_per_eV_per_atom_in_ranges_from_the_fermi_level": {"−1.5 to 0 eV": 0.31, "−0.3 to 0 eV": 0.14, "0 to 0.3 eV": 0.43, "0 to 1.5 eV": 0.6}, "shares_at_the_fermi_level_percent": {"Ba 5d": 80, "Si 3p": 13, "S 3p": 2, "the rest": 5}, "states_at_the_fermi_level_per_eV_per_atom_of_its_element": {"Ba 5d": 0.34, "Si 3p": 0.11, "S 3p": 0.014}}, "structure": {"cell": {"a": 4.8, "b": 25.446, "c": 4.262}, "sites": [["Ba", "4c", 0, 0.0662, 0.25], ["Ba", "4c", 0, 0.313, 0.25], ["Si", "4c", 0, 0.4729, 0.25], ["S", "4c", 0, 0.1905, 0.25]], "relaxed_in": "r²SCAN+rVV10", "starting_structure": "a calculated one from the Alexandria database"}, "ground_state": {"method": "r²SCAN+rVV10", "program": "our DFT code", "energy_above_hull_meV_per_atom": 46, "magnetic_order": "none"}, "notes_on_the_results": {"notes": ["Part of Si 3p lies far down, among the s bands, which pull its lower mark down to −6.8 eV, so that isn't given as a value.", "Within 1.5 eV of the Fermi level the density of states, per eV and atom and averaged over about 0.1 eV, is highest (0.96) at +1.30 eV. Within 1.5 eV of the Fermi level it is lowest (0.13) at −0.15 eV."]}, "run_times": {"this_property": ["Our DFT code, r²SCAN+rVV10 single point with density of states, 2 runs (8 atoms, 8×8×8 k-mesh, 3,136-point k-mesh for the density of states): 43 to 61 s each on 16 vCPUs.", "Of these, the runs added for the analysis of the shells (methods run: r²SCAN+rVV10) used 16 vCPU-minutes.", "Of these, the runs added for the analysis of the Fermi level (methods run: r²SCAN+rVV10) used 11 vCPU-minutes.", "A calculation may also rest on runs that weren't added for it."]}}